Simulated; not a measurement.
{"formula": "LaBi3Te6", "space_group": "P2_1/m", "property": "point defect", "of": {"defect": "Te vacancy", "site": ["Te", "2e", 0.1217, 0.25, 0.4759]}, "method": {"name": "HSE06 supercell at one k-point, with the atoms held where r²SCAN+rVV10 left them after a search in PBEsol, and corrected for its size", "program": "VASP 6.6.1, with our DFT code for the band gap and the permittivities, and pydefect 0.10.1 for the correction", "known_error": "Seven anion vacancies' levels were 0.5 eV from measured ones on average."}, "notes": ["The remaining notes are on the crystal's structure and ground state.", "The ground state's band edges weren't searched for again with spin–orbit coupling, so its gap with that may be too wide. The ground state's two gaps alone don't show whether spin–orbit coupling has inverted the bands.", "Without spin–orbit coupling, the gap in r²SCAN+rVV10 of a compound of Pb, Bi or Po can be far wider than the real one, as it is in PbTe and Bi₂Te₃.", "With spin–orbit coupling a gap in r²SCAN+rVV10 is usually too narrow, unless the bands are inverted, so it needn't be nearer the real one than the gap without."], "caution": "Some of these results are doubtful; see the notes after them.", "structure": {"cell": {"a": 13.141, "b": 4.403, "c": 13.132, "beta": 110.34}, "sites": [["La", "2e", 0.1959, 0.25, 0.0437], ["Bi", "2e", 0.3423, 0.25, 0.4501], ["Bi", "2e", 0.6028, 0.25, 0.1483], ["Bi", "2e", 0.9598, 0.25, 0.6953], ["Te", "2e", 0.1217, 0.25, 0.4759], ["Te", "2e", 0.2342, 0.25, 0.8005], ["Te", "2e", 0.5626, 0.25, 0.3862], ["Te", "2e", 0.6011, 0.25, 0.9201], ["Te", "2e", 0.7577, 0.25, 0.7478], ["Te", "2e", 0.9721, 0.25, 0.1081]], "relaxed_in": "r²SCAN+rVV10", "starting_structure": "a calculated one from the Alexandria database"}, "values": {"host_band_gap_eV": 1.13, "stable_charges": [2, 0], "further_charges_may_be_stable": true, "transition_levels": [{"charges": "+2/0", "above_valence_band_eV": 0.54, "below_conduction_band_eV": 0.59}]}, "ground_state": {"method": "r²SCAN+rVV10", "program": "our DFT code", "energy_above_hull_meV_per_atom": 27, "magnetic_order": "none"}, "notes_on_the_results": {"notes": ["Charges from +2 to 0 were calculated, in a supercell of 60 atoms whose images lie 13.1 Å apart. There, at one mean-value k-point, away from Γ, VASP relaxed nine defect structures with PBEsol, and then, with r²SCAN+rVV10, the best at each charge that the defect held. A relaxation stops, often at its first step in the second functional, once it is predicted to gain under 4 meV more in the first or 8 meV in the second, and that gain is counted. One that runs out of steps may have up to 50 meV left. The size correction (after Kumagai and Oba) uses a static permittivity of 25 to 43 by axis. Of three sites it is on the one that is lowest at a charge of +2, by 0.58 and 0.78 eV in PBEsol. Its other charges were started only there, and on another site its levels may differ. Of the six sites that Te has, only three were calculated.", "VASP then ran HSE06 on three of the defect's structures and on the perfect cell, with the atoms held. Those are the states that were stable in r²SCAN or might become so, and the hybrid hasn't tested any other charge. The valence-band top is the perfect cell's highest level, moved by r²SCAN's step from its k-point to the true top, and the gap of 1.1 eV is HSE06's by our DFT code. These values leave out spin–orbit coupling, which narrows the ground state's gap by 0.79 eV.", "As the Fermi level rises through the gap, the defect's charge seems to go from +2 to 0. (+2/0) lies 0.54 eV above the valence-band top and 0.59 eV below the conduction-band bottom. It takes more than one electron at once (negative U), and there the charge +1 lies 0.26 eV higher. No negative state was found to be stable in the gap.", "Counting from the valence-band top, the study from r²SCAN+rVV10's energies, in the same gap, has (+2/0) at 0.41 eV.", "At a charge of +2, its 3 nearest Bi (at first 3.03 to 3.06 Å away) move about 0.3 Å outwards. At a charge of 0, its 3 nearest Bi (at first 3.03 to 3.06 Å away) move by up to 0.3 Å outwards and 0.7 Å inwards.", "No run was made at a negative charge, since the search stops where PBEsol shows no level of the defect's own for more electrons, so such a state isn't ruled out. Not every starting structure settled in the search for a distortion that traps an electron at a charge of +2, so a lower state at a charge of +1 may have been missed.", "The study in r²SCAN has these doubts, which the hybrid hasn't tested. With the Fermi level at the conduction-band bottom, Bi on Te's site and a distant vacancy of Bi together cost 2.1 eV less, so there this vacancy may turn into such a pair. A separate search, for the crystal's doping limits, found this defect lower, with a formation energy at the valence-band top of 2.10 eV at a charge of −1 and 2.82 eV at −2, though perhaps on another site. So a stable charge or a level may be missing or wrong here."]}, "run_times": {"this_property": ["Our DFT code, r²SCAN single point (20 atoms, 18 k-points): 17 s on 4 vCPUs (AMD EPYC).", "Our DFT code, r²SCAN single point (20 atoms, 56 k-points): 16 s on 16 vCPUs (AMD EPYC).", "Our DFT code, r²SCAN single point with band energies, 4 runs (20 atoms): from 13 s (36 k-points, bands at 4 k-points) to 28 s (18 k-points, bands at 45 k-points) on 16 vCPUs (AMD EPYC), summing to 90 s.", "Our DFT code, HSE06 single point with band energies (20 atoms, 18 k-points, bands at 3 k-points): 6.2 min on 32 vCPUs (AMD EPYC).", "Our DFT code, r²SCAN DFPT Γ-point phonons, permittivity and Born charges with their ground state (20 atoms, 36 k-points, 256-point k-mesh for the field's response in a reduced basis): 54 min on 16 vCPUs (AMD EPYC).", "Our DFT code, r²SCAN DFPT permittivity and Born charges with their ground state (20 atoms, 140 k-points, further k-points of its own for the field's response): 6.6 min on 16 vCPUs (AMD EPYC).", "pydefect, finite-size charge corrections, 10 runs: 2 to 3 s each on 4 vCPUs, summing to 21 s.", "Its runs, timed or not, include those on the perfect crystal, and the semilocal search for the defect's structures."]}}